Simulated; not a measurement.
{"formula": "C12H11N5O2S", "space_group": "P-1", "property": "orbital make-up of the electronic states", "method": {"name": "r²SCAN+rVV10, with Löwdin's projections of the states", "program": "our DFT code", "known_error": "In our tests on 61 crystals, our DFT code and VASP agreed within 0.05 eV on a centre and 1 point on a share nine times in ten, but another choice of orbitals often changes a share by 10 to 60% of itself, and typically moves a centre by 0.1 eV, or by 0.3 for an early metal's d and 0.7 for a metal's p."}, "notes": ["Our DFT code projects the states on free atoms' orbitals, made orthogonal by Löwdin's method, and our own script averages over energy, so counts and shares are approximate.", "A shell's centre is the mean energy of the middle 80% of its filled states, over all its element's atoms, and its marks are the means around their 10% and 90% points. Its count includes its share of the bonds, so a formally empty shell has one too.", "Energies are from the valence-band top, and states are counted down to −12 eV. A shell may have gaps between its marks, so its centre is a mean and needn't be a level. Weight in a distant band can pull a mark far out, and the centre too.", "The shares of the highest filled and the lowest empty state are means over any states that are degenerate with them. Those within 0.3 eV can differ, since a flatter band nearby can outweigh that state.", "The rest of the states lies in shells that aren't named, such as most elements' outer s, or in no orbital, as between the atoms.", "The remaining notes are on the crystal's structure and ground state.", "In a crystal of molecules, the gap in r²SCAN+rVV10 was typically 35 to 45% narrower than by G₀W₀ in our tests."], "caution": "Some of these results are doubtful; see the notes after them.", "values": {"filled_shells": {"C 2p": {"electrons_per_atom": 2.6, "centre_eV": -5.58, "lower_mark_eV": -9.9, "upper_mark_eV": -1.5}, "H 1s": {"electrons_per_atom": 0.6, "centre_eV": -6.4, "lower_mark_eV": -10.2, "upper_mark_eV": -3.3}, "O 2p": {"electrons_per_atom": 4.0, "centre_eV": -5.6, "lower_mark_eV": -9.2, "upper_mark_eV": -1.9}, "N 2p": {"electrons_per_atom": 3.1, "centre_eV": -5.64, "lower_mark_eV": -10.9, "upper_mark_eV": -2.2}, "S 3p": {"electrons_per_atom": 4.3, "centre_eV": -1.87, "lower_mark_eV": -5.5, "upper_mark_eV": -0.7}}, "shares_within_0.3_eV_of_the_valence_band_top_percent": {"C 2p": 66, "O 2p": 18, "N 2p": 8, "S 3p": 5, "H 1s": 2, "the rest": 2}, "shares_within_0.3_eV_of_the_conduction_band_bottom_percent": {"C 2p": 40, "N 2p": 35, "O 2p": 9, "S 3p": 6, "H 1s": 3, "the rest": 7}, "shares_of_the_highest_filled_state_percent": {"C 2p": 71, "O 2p": 18, "N 2p": 7, "H 1s": 2, "S 3p": 1, "the rest": 1}, "shares_of_the_lowest_empty_state_percent": {"C 2p": 42, "N 2p": 28, "O 2p": 11, "S 3p": 8, "H 1s": 4, "the rest": 7}}, "structure": {"cell": {"a": 7.184, "b": 8.491, "c": 10.707, "alpha": 88.05, "beta": 79.96, "gamma": 78.01}, "sites": [["C", "2i", 0.0198, 0.0529, 0.2835], ["C", "2i", 0.0336, 0.219, 0.46], ["C", "2i", 0.0505, 0.1429, 0.8718], ["C", "2i", 0.0711, 0.834, 0.6217], ["C", "2i", 0.0869, 1.0003, 0.8047], ["C", "2i", 0.2181, 0.99, 0.2745], ["C", "2i", 0.2322, 0.1593, 0.4465], ["C", "2i", 0.2335, 0.2454, 0.0212], ["C", "2i", 0.2719, 0.3444, 0.5966], ["C", "2i", 0.3125, 0.3729, 0.9449], ["C", "2i", 0.3233, 0.0421, 0.355], ["C", "2i", 0.467, 0.5221, 0.1779], ["H", "2i", 0.0408, 0.6964, 0.4653], ["H", "2i", 0.0593, 0.7485, 0.126], ["H", "2i", 0.0994, 0.301, 0.0816], ["H", "2i", 0.163, 0.3191, 0.6754], ["H", "2i", 0.2263, 0.79, 0.6092], ["H", "2i", 0.2081, 0.4471, 0.5427], ["H", "2i", 0.2906, 0.9027, 0.2013], ["H", "2i", 0.3369, 0.182, 0.0785], ["H", "2i", 0.3331, 0.7078, 0.8291], ["H", "2i", 0.3945, 0.3722, 0.6323], ["H", "2i", 0.4769, -0.004, 0.3481], ["O", "2i", 0.3495, 0.2077, 0.5169], ["O", "2i", 0.4997, 0.3387, 0.885], ["N", "2i", 0.1956, 0.1261, 0.9394], ["N", "2i", 0.2262, 0.5181, 0.9257], ["N", "2i", 0.2506, 0.9077, 0.8372], ["N", "2i", 0.3169, 0.9838, 0.9183], ["N", "2i", 0.3639, 0.5827, 0.8486], ["S", "2i", 0.2599, 0.5021, 0.2633]], "relaxed_in": "r²SCAN+rVV10", "starting_structure": "a measured one from the Crystallography Open Database"}, "ground_state": {"method": "r²SCAN+rVV10", "program": "our DFT code", "energy_above_hull_meV_per_atom": 298, "magnetic_order": "none"}, "notes_on_the_results": {"notes": ["What a shell has below the lowest energy that is counted, as in the 2s bands of N, O and F, is left out, so its count can be short. That limit may run through a band here, so the marks and centres of H 1s and N 2p may depend on it.", "The remaining notes are on the crystal's structure and ground state.", "Its volume ends 6% smaller than in the measured structure from which it began. The calculation leaves out thermal and zero-point expansion."]}, "run_times": {"this_property": ["Our DFT code, r²SCAN+rVV10 single point with density of states (62 atoms, 36 k-points, 336-point k-mesh for the density of states): 3.5 min on 16 vCPUs (Intel Xeon)."]}}